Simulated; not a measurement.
{"formula": "NbMoSe5", "space_group": "P2_1/m", "property": "electric field gradients and quadrupole couplings", "method": {"name": "r²SCAN+rVV10", "program": "dft", "known_error": "In our tests on 74 crystals, 83 quadrupole couplings of various elements lay typically 10% from the measured ones, and within 25% four times in five, though small ones can be far off."}, "notes": ["The gradients are for atoms at rest. Vzz is the tensor's principal value of largest size. A coupling is the size of eQVzz/h, for the isotope's tabulated quadrupole moment Q (Stone, IAEA, INDC(NDS)-0833, 2021). A site's number counts its element's sites in the structure's order."], "structure": {"cell": {"a": 9.414, "b": 3.446, "c": 10.261, "beta": 113.05}, "sites": [["Nb", "2e", 0.2181, 0.25, 0.1359], ["Mo", "2e", 0.9604, 0.25, 0.5898], ["Se", "2e", 0.2496, 0.25, 0.4113], ["Se", "2e", 0.5525, 0.25, 0.7423], ["Se", "2e", 0.6621, 0.25, 0.9897], ["Se", "2e", 0.8256, 0.25, 0.3277], ["Se", "2e", 0.9923, 0.25, 0.8626]], "relaxed_in": "r²SCAN+rVV10", "starting_structure": "a guess, made by putting other elements into another crystal's structure, and relaxing or resizing it with learned potentials"}, "values": {"sites": {"Nb": {"Vzz_1e21_V_per_m2": -3.3, "asymmetry": 0.59, "Vzz_axis": "at 42° to its shortest bond (to Se)", "isotope": "93Nb", "quadrupole_coupling_size_MHz": 25.5, "highest_NQR_line_MHz": 4.13}, "Mo": {"Vzz_1e21_V_per_m2": -5.17, "asymmetry": 0.4, "isotope": "95Mo", "quadrupole_coupling_size_MHz": 2.75, "highest_NQR_line_MHz": 0.8}, "Se1": {"Vzz_1e21_V_per_m2": -8.72, "asymmetry": 0.54}, "Se2": {"Vzz_1e21_V_per_m2": 39.3, "asymmetry": 0.01}, "Se3": {"Vzz_1e21_V_per_m2": 39.7, "asymmetry": 0.04}, "Se4": {"Vzz_1e21_V_per_m2": -5.1, "asymmetry": 0.59}, "Se5": {"Vzz_1e21_V_per_m2": 4.87, "asymmetry": 0.3}}}, "ground_state": {"method": "r²SCAN+rVV10", "program": "dft", "energy_above_hull_meV_per_atom": 61, "magnetic_order": "none"}, "notes_on_the_results": {"notes": ["By Löwdin's projections, Nb's d orbitals hold 4.08 electrons, and dxy + dx²−y² − (dxz + dyz)/2 − dz² is −0.05, with z along the axis of Vzz. These counts move charge from anions to cations, so they compare only between sites with like neighbours, and to about 0.03 electron. A positive imbalance makes Vzz more positive, but uneven p orbitals, which aren't counted, often outweigh it.", "At Mo, Se1, Se2, Se3, Se4 and Se5, a coarser mesh of k-points may change the gradient by up to a quarter, or by 0.04 × 10²¹ V/m² where it is small."]}, "run_times": {"this_property": ["r²SCAN+rVV10 single point with electric field gradients, 2 runs (14 atoms): 16 s (280 k-points) and 31 s (624 k-points) on 16 vCPUs.", "r²SCAN+rVV10 single point (14 atoms, 280 k-points): 27 s on 16 vCPUs (Intel Xeon).", "Together these used 20 vCPU-minutes."]}}